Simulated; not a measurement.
{"material": "BiInO₃/SrSnO₃ on KTaO₃(001)", "family": "junctions of perovskite oxides", "design": {"substrate": "KTaO3", "face": "001", "first": "BiInO3", "second": "SrSnO3"}, "junction": "BiInO₃/SrSnO₃ on KTaO₃(001)", "structure": "perovskite", "substrate": "KTaO₃", "face": "(001)", "method": {"program": "dft", "version": "0.2.0 for most permittivities and relaxations of superlattices", "settings": "PAW at 520 eV. Each layer is relaxed in r²SCAN as a strained bulk crystal. Its band edges are those of a dielectric-dependent hybrid, which is PBE0 with its share of exact exchange set once to the inverse of the layer's electronic permittivity in r²SCAN. r²SCAN adds the shifts from a finer k-mesh and from spin–orbit coupling. The potentials at the atoms of an r²SCAN superlattice line up the two layers, whose middles are held while the interfaces relax, and the barriers are the mean of its two interfaces'."}, "check_against_measurements": {"summary": "The barrier for holes was compared with five measured junctions (Schafranek et al., 2011; Treske et al., 2015; Baniecki et al., 2017; Kim et al., 2019; Hoffmann et al., 2026), which are too few for a verdict. Two of the five are photoemission values that their authors think 0.3 and 0.4 eV too small, and two more junctions were left out since laboratories disagree. Its mean error was 0.58 eV in a value, more than the measured values' mean size of 0.34 eV, and 0.43 eV in a change between two junctions, which beats predicting no change (0.73 eV) only through one of the five. Two barriers calculated as 1.1 eV were measured as 0.16 and 0.30 eV, and one calculated as −0.54 eV as 0.15 eV. HSE06, which hadn't been chosen beforehand, did better on the same five, with 0.37 eV in a value and 0.16 eV in a change. The barrier for electrons did worse than predicting no change, with a mean error of 1.2 eV on six junctions, whose values were derived from valence offsets and gaps, or from tunnelling fits that their authors call underestimates (Kim et al., 2017 and 2019; Cho et al., 2021). Alloys and the gaps are unchecked.", "properties": {"barrier for holes": {"bar": "missed, with too few cases, an error in a change of 0.43 eV, against a bar of 0.35 and 0.73 for predicting no change, and an error in a value of 0.58 eV, against a bar of 0.17", "least_change_taken_as_resolved": "0.75 eV"}}, "failed": {"barrier for electrons": "an error in a change of 0.83 eV, against a bar of 0.13 and 0.27 for predicting no change"}}, "warnings": "An alloy is one small ordered cell, the interfaces are undoped, and the atoms don't vibrate. Whether a layer could be grown, or would relax its strain, separate or take another structure, is untested. Each bulk layer keeps a centre of inversion, so a ferroelectric is calculated unpolarised. The superlattice's free planes can polarise. In five junctions with a titanate, barring their moves in the plane changed the r²SCAN line-up by up to 0.05 eV. Relaxed in the DFT code's r²SCAN, eleven alloys' lattice constants lay from 0.1% below to 0.8% above the interpolated ones, so an alloy's strains can be out by that much. Two B cations in equal amounts are in rock-salt order, whose gap may be far from a random alloy's. The layers share an AO plane at one interface and a BO₂ plane at the other, and the barriers are the mean of the two. Those planes leave no charge even where the cations' valences differ, so any electron gas is left out.", "definitions": "The barrier for electrons is the second layer's conduction edge less the first's, and that for holes is the first's valence edge less the second's. Of the four methods, the last is the result, and the only one that the check against measurements speaks of. The substrate only sets the lattice in the plane. Strain is positive under tension, against a lattice that in an alloy is interpolated linearly between calculated ones.", "barriers_from_the_first_layer_into_the_second_eV": {"r²SCAN": {"electrons": -1.145, "holes": 0.783}, "HSE06": {"electrons": -1.213, "holes": 1.117}, "dielectric-dependent hybrid": {"electrons": -0.982, "holes": 1.518}, "that hybrid with spin–orbit coupling": {"electrons": -0.542, "holes": 1.497}}, "calculated_alignment": "staggered (type II)", "layers": [{"material": "BiInO₃", "is_an_ordered_model_of_an_alloy": false, "strains_along_the_cell_vectors_in_the_plane_percent": [-2.57, -2.57], "principal_strains_in_the_plane_percent": [-2.57, -2.57], "strain_along_the_growth_percent": 3.04, "mean_bonds_A": {"In–O": 2.166}, "mean_B_O_B_angles_degrees": {"in the plane": 138.9, "across the plane": 141.3}, "electronic_permittivity_r2scan": 5.74, "share_of_exact_exchange": 0.174, "orbitals_of_the_edges_r2scan": {"valence": {"O 2p": 0.765, "In 4d": 0.007, "Bi 6s": 0.202, "Bi 6p": 0.017}, "conduction": {"O 2s": 0.161, "O 2p": 0.067, "In 5s": 0.257, "In 5p": 0.058, "Bi 6s": 0.02, "Bi 6p": 0.436}}, "gap_eV": {"r²SCAN": 3.191, "HSE06": 3.854, "dielectric-dependent hybrid": 3.988, "that hybrid with spin–orbit coupling": 3.575}, "structure_before_relaxing_A": {"symbols": ["O", "O", "O", "O", "O", "O", "O", "O", "O", "O", "O", "O", "In", "In", "In", "In", "Bi", "Bi", "Bi", "Bi"], "cell": [[5.643, 0.0, 0.0], [0.0, 5.643, 0.0], [0.0, 0.0, 8.32009]], "positions": [[1.269675, 1.551825, -0.208005], [4.091175, 1.269675, 0.208005], [1.551825, 4.373325, -0.208005], [4.373325, 4.091175, 0.208005], [0.282146, 0.0, 2.080023], [2.539354, 2.8215, 2.080023], [1.269675, 1.551825, 4.36805], [4.091175, 1.269675, 3.95204], [1.551825, 4.373325, 4.36805], [4.373325, 4.091175, 3.95204], [-0.282146, 0.0, 6.240068], [3.103646, 2.8215, 6.240068], [0.0, 0.0, 0.0], [2.8215, 2.8215, 0.0], [0.0, 0.0, 4.160045], [2.8215, 2.8215, 4.160045], [2.8215, 0.0, 2.080023], [0.0, 2.8215, 2.080023], [2.8215, 0.0, 6.240068], [0.0, 2.8215, 6.240068]]}, "structure_after_relaxing_A": {"symbols": ["O", "O", "O", "O", "O", "O", "O", "O", "O", "O", "O", "O", "In", "In", "In", "In", "Bi", "Bi", "Bi", "Bi"], "cell": [[5.643, 0.0, 0.0], [0.0, 5.643, 0.0], [0.0, 0.0, 8.43986]], "positions": [[1.008309, 1.77477, 7.925492], [3.829809, 1.04673, 0.514368], [1.813191, 4.59627, 7.925492], [4.634691, 3.86823, 0.514368], [0.713346, 0.200507, 2.109965], [2.108154, 3.022007, 2.109965], [1.008309, 1.77477, 4.734298], [3.829809, 1.04673, 3.705562], [1.813191, 4.59627, 4.734298], [4.634691, 3.86823, 3.705562], [4.929654, -0.200507, 6.329895], [3.534846, 2.620993, 6.329895], [0.0, 0.0, 0.0], [2.8215, 2.8215, 0.0], [0.0, 0.0, 4.21993], [2.8215, 2.8215, 4.21993], [2.885864, -0.221551, 2.109965], [-0.064364, 2.599949, 2.109965], [2.757136, 0.221551, 6.329895], [0.064364, 3.043051, 6.329895]]}}, {"material": "SrSnO₃", "is_an_ordered_model_of_an_alloy": false, "strains_along_the_cell_vectors_in_the_plane_percent": [-1.4, -1.4], "principal_strains_in_the_plane_percent": [-1.4, -1.4], "strain_along_the_growth_percent": 1.14, "mean_bonds_A": {"Sn–O": 2.05}, "mean_B_O_B_angles_degrees": {"in the plane": 156.6, "across the plane": 160.6}, "electronic_permittivity_r2scan": 3.94, "share_of_exact_exchange": 0.254, "orbitals_of_the_edges_r2scan": {"valence": {"O 2p": 0.992, "Sr 4p": 0.005}, "conduction": {"O 2s": 0.244, "O 2p": 0.196, "Sn 5s": 0.459, "Sr 4s": 0.008, "Sr 5s": 0.093}}, "gap_eV": {"r²SCAN": 2.829, "HSE06": 3.758, "dielectric-dependent hybrid": 4.525, "that hybrid with spin–orbit coupling": 4.53}, "structure_before_relaxing_A": {"symbols": ["O", "O", "O", "O", "O", "O", "O", "O", "O", "O", "O", "O", "Sn", "Sn", "Sn", "Sn", "Sr", "Sr", "Sr", "Sr"], "cell": [[5.643, 0.0, 0.0], [0.0, 5.643, 0.0], [0.0, 0.0, 8.162655]], "positions": [[1.269675, 1.551825, -0.204055], [4.091175, 1.269675, 0.204055], [1.551825, 4.373325, -0.204055], [4.373325, 4.091175, 0.204055], [0.282166, 0.0, 2.040664], [2.539334, 2.8215, 2.040664], [1.269675, 1.551825, 4.285382], [4.091175, 1.269675, 3.877272], [1.551825, 4.373325, 4.285382], [4.373325, 4.091175, 3.877272], [-0.282166, 0.0, 6.121991], [3.103666, 2.8215, 6.121991], [0.0, 0.0, 0.0], [2.8215, 2.8215, 0.0], [0.0, 0.0, 4.081327], [2.8215, 2.8215, 4.081327], [2.8215, 0.0, 2.040664], [0.0, 2.8215, 2.040664], [2.8215, 0.0, 6.121991], [0.0, 2.8215, 6.121991]]}, "structure_after_relaxing_A": {"symbols": ["O", "O", "O", "O", "O", "O", "O", "O", "O", "O", "O", "O", "Sn", "Sn", "Sn", "Sn", "Sr", "Sr", "Sr", "Sr"], "cell": [[5.643, 0.0, 0.0], [0.0, 5.643, 0.0], [0.0, 0.0, 8.186192]], "positions": [[1.186741, 1.63343, 7.92044], [4.008241, 1.18807, 0.265752], [1.634759, 4.45493, 7.92044], [4.456259, 4.00957, 0.265752], [0.343443, 0.062796, 2.046548], [2.478057, 2.884296, 2.046548], [1.186741, 1.63343, 4.358848], [4.008241, 1.18807, 3.827344], [1.634759, 4.45493, 4.358848], [4.456259, 4.00957, 3.827344], [5.299557, -0.062796, 6.139644], [3.164943, 2.758704, 6.139644], [0.0, -0.0, 0.0], [2.8215, 2.8215, 0.0], [0.0, 0.0, 4.093096], [2.8215, 2.8215, 4.093096], [2.849988, -0.152127, 2.046548], [-0.028488, 2.669373, 2.046548], [2.793012, 0.152127, 6.139644], [0.028488, 2.973627, 6.139644]]}}], "superlattice": {"thicknesses_A": {"BiInO₃": 23.2, "SrSnO₃": 26.6}, "atoms_held": [1, 3, 6, 8, 11, 14, 17, 20, 23, 26, 29, 31, 34, 36, 39, 42, 45, 48, 51, 53, 56, 59, 63, 66, 70, 73, 76, 79, 82, 85, 89, 92, 95, 98, 102, 105, 108, 111, 115, 118], "structure_before_relaxing_A": {"symbols": ["O", "O", "O", "O", "O", "O", "O", "O", "O", "O", "O", "O", "O", "O", "O", "O", "O", "O", "O", "O", "O", "O", "O", "O", "O", "O", "O", "O", "O", "O", "O", "O", "O", "In", "In", "In", "In", "In", "In", "In", "In", "In", "In", "In", "Bi", "Bi", "Bi", "Bi", "Bi", "Bi", "Bi", "Bi", "Bi", "Bi", "Bi", "O", "O", "O", "O", "O", "O", "O", "O", "O", "O", "O", "O", "O", "O", "O", "O", "O", "O", "O", "O", "O", "O", "O", "O", "O", "O", "O", "O", "O", "O", "O", "O", "O", "O", "O", "O", "O", "O", "O", "Sn", "Sn", "Sn", "Sn", "Sn", "Sn", "Sn", "Sn", "Sn", "Sn", "Sn", "Sn", "Sn", "Sr", "Sr", "Sr", "Sr", "Sr", "Sr", "Sr", "Sr", "Sr", "Sr", "Sr", "Sr", "Sr"], "cell": [[5.643, 0.0, 0.0], [0.0, 5.643, 0.0], [0.0, 0.0, 49.814739]], "positions": [[1.008309, 1.77477, 49.300371], [1.008309, 1.77477, 7.925492], [1.008309, 1.77477, 16.365352], [3.829809, 1.04673, 8.954228], [3.829809, 1.04673, 17.394088], [1.813191, 4.59627, 49.300371], [1.813191, 4.59627, 7.925492], [1.813191, 4.59627, 16.365352], [4.634691, 3.86823, 8.954228], [4.634691, 3.86823, 17.394088], [0.713346, 0.200507, 2.109965], [0.713346, 0.200507, 10.549825], [0.713346, 0.200507, 18.989685], [2.108154, 3.022007, 2.109965], [2.108154, 3.022007, 10.549825], [2.108154, 3.022007, 18.989685], [1.008309, 1.77477, 4.734298], [1.008309, 1.77477, 13.174158], [1.008309, 1.77477, 21.614018], [3.829809, 1.04673, 3.705562], [3.829809, 1.04673, 12.145422], [3.829809, 1.04673, 20.585282], [1.813191, 4.59627, 4.734298], [1.813191, 4.59627, 13.174158], [1.813191, 4.59627, 21.614018], [4.634691, 3.86823, 3.705562], [4.634691, 3.86823, 12.145422], [4.634691, 3.86823, 20.585282], [4.929654, 5.442493, 6.329895], [4.929654, 5.442493, 14.769755], [3.534846, 2.620993, 6.329895], [3.534846, 2.620993, 14.769755], [3.534846, 2.620993, 23.209615], [-0.0, -0.0, -0.0], [-0.0, -0.0, 8.43986], [-0.0, -0.0, 16.87972], [2.8215, 2.8215, 8.43986], [2.8215, 2.8215, 16.87972], [-0.0, -0.0, 4.21993], [-0.0, -0.0, 12.65979], [-0.0, -0.0, 21.09965], [2.8215, 2.8215, 4.21993], [2.8215, 2.8215, 12.65979], [2.8215, 2.8215, 21.09965], [2.885864, 5.421449, 2.109965], [2.885864, 5.421449, 10.549825], [2.885864, 5.421449, 18.989685], [5.578636, 2.599949, 2.109965], [5.578636, 2.599949, 10.549825], [5.578636, 2.599949, 18.989685], [2.757136, 0.221551, 6.329895], [2.757136, 0.221551, 14.769755], [0.064364, 3.043051, 6.329895], [0.064364, 3.043051, 14.769755], [0.064364, 3.043051, 23.209615], [1.186741, 1.63343, 24.990411], [1.186741, 1.63343, 33.176603], [1.186741, 1.63343, 41.362795], [4.008241, 1.18807, 25.521915], [4.008241, 1.18807, 33.708107], [4.008241, 1.18807, 41.894299], [4.008241, 1.18807, 0.265752], [1.634759, 4.45493, 24.990411], [1.634759, 4.45493, 33.176603], [1.634759, 4.45493, 41.362795], [4.456259, 4.00957, 25.521915], [4.456259, 4.00957, 33.708107], [4.456259, 4.00957, 41.894299], [4.456259, 4.00957, 0.265752], [0.343443, 0.062796, 27.302711], [0.343443, 0.062796, 35.488903], [0.343443, 0.062796, 43.675095], [2.478057, 2.884296, 27.302711], [2.478057, 2.884296, 35.488903], [2.478057, 2.884296, 43.675095], [1.186741, 1.63343, 29.615011], [1.186741, 1.63343, 37.801203], [1.186741, 1.63343, 45.987395], [4.008241, 1.18807, 29.083507], [4.008241, 1.18807, 37.269699], [4.008241, 1.18807, 45.455891], [1.634759, 4.45493, 29.615011], [1.634759, 4.45493, 37.801203], [1.634759, 4.45493, 45.987395], [4.456259, 4.00957, 29.083507], [4.456259, 4.00957, 37.269699], [4.456259, 4.00957, 45.455891], [5.299557, 5.580204, 23.209615], [5.299557, 5.580204, 31.395807], [5.299557, 5.580204, 39.581999], [5.299557, 5.580204, 47.768191], [3.164943, 2.758704, 31.395807], [3.164943, 2.758704, 39.581999], [3.164943, 2.758704, 47.768191], [-0.0, -0.0, 25.256163], [-0.0, -0.0, 33.442355], [-0.0, -0.0, 41.628547], [2.8215, 2.8215, 25.256163], [2.8215, 2.8215, 33.442355], [2.8215, 2.8215, 41.628547], [2.8215, 2.8215, 0.0], [-0.0, -0.0, 29.349259], [-0.0, -0.0, 37.535451], [-0.0, -0.0, 45.721643], [2.8215, 2.8215, 29.349259], [2.8215, 2.8215, 37.535451], [2.8215, 2.8215, 45.721643], [2.849988, 5.490873, 27.302711], [2.849988, 5.490873, 35.488903], [2.849988, 5.490873, 43.675095], [5.614512, 2.669373, 27.302711], [5.614512, 2.669373, 35.488903], [5.614512, 2.669373, 43.675095], [2.793012, 0.152127, 23.209615], [2.793012, 0.152127, 31.395807], [2.793012, 0.152127, 39.581999], [2.793012, 0.152127, 47.768191], [0.028488, 2.973627, 31.395807], [0.028488, 2.973627, 39.581999], [0.028488, 2.973627, 47.768191]]}, "structure_after_relaxing_A": {"symbols": ["O", "O", "O", "O", "O", "O", "O", "O", "O", "O", "O", "O", "O", "O", "O", "O", "O", "O", "O", "O", "O", "O", "O", "O", "O", "O", "O", "O", "O", "O", "O", "O", "O", "In", "In", "In", "In", "In", "In", "In", "In", "In", "In", "In", "Bi", "Bi", "Bi", "Bi", "Bi", "Bi", "Bi", "Bi", "Bi", "Bi", "Bi", "O", "O", "O", "O", "O", "O", "O", "O", "O", "O", "O", "O", "O", "O", "O", "O", "O", "O", "O", "O", "O", "O", "O", "O", "O", "O", "O", "O", "O", "O", "O", "O", "O", "O", "O", "O", "O", "O", "O", "Sn", "Sn", "Sn", "Sn", "Sn", "Sn", "Sn", "Sn", "Sn", "Sn", "Sn", "Sn", "Sn", "Sr", "Sr", "Sr", "Sr", "Sr", "Sr", "Sr", "Sr", "Sr", "Sr", "Sr", "Sr", "Sr"], "cell": [[5.643, 0.0, 0.0], [0.0, 5.643, 0.0], [0.0, 0.0, 49.814739]], "positions": [[1.071404, 1.809745, 49.571092], [1.008309, 1.77477, 7.925492], [1.004431, 1.77183, 16.358732], [3.829809, 1.04673, 8.954228], [3.814732, 1.040895, 17.407278], [1.840089, 4.595625, 49.616255], [1.813191, 4.59627, 7.925492], [1.809966, 4.597929, 16.363453], [4.634691, 3.86823, 8.954228], [4.625894, 3.874855, 17.439199], [0.661019, 0.214026, 2.150519], [0.713346, 0.200507, 10.549825], [0.697041, 0.222256, 18.969739], [2.189775, 3.004935, 2.104746], [2.108154, 3.022007, 10.549825], [2.102799, 3.013533, 18.966352], [1.03745, 1.767777, 4.733071], [1.008309, 1.77477, 13.174158], [0.991778, 1.763604, 21.518488], [3.881431, 1.082528, 3.652361], [3.829809, 1.04673, 12.145422], [3.766737, 0.994959, 20.63566], [1.837506, 4.604052, 4.709246], [1.813191, 4.59627, 13.174158], [1.598257, 4.436266, 21.655262], [4.656356, 3.857334, 3.716624], [4.634691, 3.86823, 12.145422], [4.627737, 3.816901, 20.743628], [4.928518, 5.442584, 6.335948], [4.929654, 5.442493, 14.769755], [3.548759, 2.613717, 6.339481], [3.534846, 2.620993, 14.769755], [3.396279, 2.720498, 23.23329], [0.019055, 0.000918, 0.021223], [0.0, 0.0, 8.43986], [-0.010824, -0.002622, 16.873879], [2.8215, 2.8215, 8.43986], [2.823286, 2.825476, 16.879281], [-0.012073, -0.004834, 4.236329], [0.0, 0.0, 12.65979], [-0.018539, 0.013919, 21.09673], [2.856759, 2.820029, 4.229467], [2.8215, 2.8215, 12.65979], [2.784066, 2.817732, 21.102483], [2.834993, 5.422262, 2.064465], [2.885864, 5.421449, 10.549825], [2.866262, 5.434035, 18.980458], [5.595946, 2.567804, 2.086216], [5.578636, 2.599949, 10.549825], [5.596602, 2.594435, 19.049342], [2.752005, 0.218296, 6.327225], [2.757136, 0.221551, 14.769755], [0.074888, 3.038693, 6.316082], [0.064364, 3.043051, 14.769755], [0.073367, 3.143117, 23.078231], [1.201379, 1.645702, 24.874034], [1.186741, 1.63343, 33.176603], [1.185757, 1.633353, 41.36292], [4.021874, 1.211399, 25.6108], [4.008241, 1.18807, 33.708107], [4.009252, 1.192685, 41.896736], [3.851756, 1.143354, 0.475485], [1.628334, 4.448089, 24.954312], [1.634759, 4.45493, 33.176603], [1.631782, 4.456297, 41.362944], [4.429777, 4.058782, 25.652677], [4.456259, 4.00957, 33.708107], [4.45118, 4.014413, 41.895346], [4.519397, 3.88099, 0.467806], [0.392888, 0.098957, 27.300061], [0.343443, 0.062796, 35.488903], [0.344797, 0.066558, 43.678242], [2.446357, 2.877094, 27.301125], [2.478057, 2.884296, 35.488903], [2.465168, 2.888429, 43.672988], [1.201304, 1.62654, 29.64032], [1.186741, 1.63343, 37.801203], [1.196308, 1.6304, 45.999336], [4.025532, 1.200302, 29.087152], [4.008241, 1.18807, 37.269699], [4.00961, 1.206691, 45.437846], [1.633317, 4.449527, 29.622406], [1.634759, 4.45493, 37.801203], [1.627247, 4.449285, 45.999046], [4.452475, 4.023508, 29.075875], [4.456259, 4.00957, 37.269699], [4.442587, 4.016755, 45.428817], [5.175887, 5.448873, 23.256005], [5.30006, 5.577913, 31.396117], [5.299557, 5.580204, 39.581999], [5.257071, 5.552713, 47.740371], [3.170706, 2.764149, 31.396005], [3.164943, 2.758704, 39.581999], [3.189754, 2.744058, 47.800171], [-0.015589, 0.016736, 25.264719], [0.0, 0.0, 33.442355], [-0.001717, 0.001361, 41.627752], [2.858424, 2.83426, 25.256333], [2.8215, 2.8215, 33.442355], [2.818584, 2.823253, 41.627803], [2.776577, 2.835339, 0.032779], [0.010876, 0.004162, 29.348337], [0.0, 0.0, 37.535451], [-0.010351, 0.004931, 45.722645], [2.822907, 2.821167, 29.346504], [2.8215, 2.8215, 37.535451], [2.820855, 2.828782, 45.719886], [2.867837, 5.480346, 27.328846], [2.849988, 5.490873, 35.488903], [2.847021, 5.492744, 43.667812], [5.615073, 2.669242, 27.316748], [5.614512, 2.669373, 35.488903], [5.609679, 2.669143, 43.664925], [2.750915, 0.221041, 23.219241], [2.796409, 0.152991, 31.396785], [2.793012, 0.152127, 39.581999], [2.785744, 0.186624, 47.734538], [0.029669, 2.975874, 31.39706], [0.028488, 2.973627, 39.581999], [0.018604, 3.004909, 47.725931]]}}, "run_times": ["r²SCAN relaxation of a strained layer in the DFT code, 4 runs (20 atoms): 29 to 59 s each on 16 vCPUs (AMD EPYC, Intel Xeon).", "r²SCAN bands and permittivity of a strained layer in the DFT code, 2 runs (20 atoms): 100 to 155 s each on 16 vCPUs (Intel Xeon).", "r²SCAN, HSE06, dielectric-dependent hybrid and spin–orbit levels of a strained layer in the DFT code, 2 runs (20 atoms): 91 to 145 s each on 16 vCPUs (AMD EPYC, Intel Xeon).", "r²SCAN relaxation of the superlattice (120 atoms): 462 s on 16 vCPUs (Intel Xeon)."]}